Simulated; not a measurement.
{"formula": "Zr2Rh2Ga", "space_group": "Immm", "property": "optical response and colour of a metal", "method": {"name": "r²SCAN", "program": "dft", "known_error": "In our tests on 21 metals, its reflectance near 633 nm missed the measured one by 4 percentage points in the median, but by 19 to 28 in copper, TiN and AuAl₂, and in an earlier test by 38 in VN."}, "notes": ["The spectrum is that of independent particles, without local fields or spin–orbit coupling. The free electrons' damping isn't calculated, but taken as 0.1 eV. The transitions between bands are smeared by 0.1 eV, and their lifetimes, which would smooth peaks and dips, are left out.", "A reflectance is a flat surface's at normal incidence, and the colour is that of its mirror reflection in daylight. They and ε are means over polarisations. The film is free-standing and has that mean ε, and the sunlight is AM1.5G. The sphere is far smaller than the wavelength, and a value for a range is a mean over photon energy. The dip is the lowest clear local minimum from 390 to 750 nm, and its place is only rough.", "The lowest plasmon is taken as the first energy at which ε₁ rises through zero with an ε₂ under 2, or under 5 if that zero is sharp. The strongest peak of energy loss can lie far higher. Over 8 eV ε₁ often grazes zero, so the plasmon can be many eV wide, and another zero could have counted. Its energy hasn't been tested against measurement."], "values": {"unscreened_plasma_energy_of_free_electrons_eV": 4.35, "least_unscreened_plasma_energy_over_polarisations_eV": 3.23, "polarisation_of_plasmon_and_onset": "along a", "lowest_plasmon_eV": 13.92, "interband_onset_eV": null, "reflectance_percent": {"450 nm": 46, "550 nm": 45, "633 nm": 54, "650 nm": 56}, "permittivity_at_633_nm": {"ε1": -1.0, "ε2": 17}, "dip_in_reflectance": {"wavelength_nm": 500, "reflectance_percent": 43}, "interband_ε2": {"0.5 eV": 57, "0.75 eV": 44, "1 eV": 35, "1.25 eV": 26, "1.5 eV": 24, "2 eV": 16, "3 eV": 17, "5 eV": 12}, "plasmonic_quality_−ε1/ε2_at_633_nm": 0.06, "colour_CIELAB": {"L*": 74, "a*": 7, "b*": 1, "C*": 7}, "sunlight_absorbed_by_an_opaque_piece_percent": 43, "daylight_through_a_10_nm_film_percent": 29, "width_of_hyperbolic_range_eV": 0.0, "absorption_of_a_small_sphere_in_water_um2_per_um3": {"400 to 700 nm": 14, "700 to 1350 nm": 5.0}, "mean_interband_ε2_from_800_to_2500_nm": 36}, "structure": {"cell": {"a": 4.19, "b": 5.528, "c": 7.649}, "sites": [["Zr", "4i", 0, 0, 0.2998], ["Rh", "4g", 0, 0.2619, 0], ["Ga", "2b", 0, 0.5, 0.5]], "relaxed_in": "r²SCAN", "starting_structure": "a calculated one from the Alexandria database"}, "ground_state": {"method": "r²SCAN", "program": "dft", "energy_above_hull_meV_per_atom": 73, "magnetic_order": "none"}, "notes_on_the_results": {"notes": ["The free electrons' plasma energy is 4.35 eV (5.2 along a, 3.2 along b and 4.4 along c). The plasmon is given for light polarised along a, where the crystal conducts best. That polarisation's ε₁ first rises through zero at 2.25 eV, but with an ε₂ of 9.6 that is too damped to count as a plasmon. The lowest zero that is sharp, or has little loss, is the plasmon at 13.92 eV.", "Up to 8 eV, the mean ε₂ of the transitions between bands has a local peak of 18 at 2.9 eV. For light polarised along a, the ε₂ of the transitions between bands is already over 1 at 0.3 eV, the lowest energy that is looked at, so no onset is given. A clear window, in which it stays under 1 just above the plasmon, is looked for only where the plasmon lies under 5 eV.", "At 633 nm, by axis, ε is −5.7 + 14i along a, 4.7 + 25i along b and −2.1 + 13i along c. Depending on the polarisation, it reflects 57% along a, 55% along b and 50% along c, a contrast of 7 points.", "Between 0.5 and 5 eV, a small sphere of it in water absorbs with its most prominent peak at 2.20 eV, where its cross-section for each volume is 16 μm² per μm³ and ε is −0.95 + 9.7i for the polarisation that absorbs most. By 5 eV that cross-section has risen further, to 45. The sphere's plasmon needs ε₁ near −3.5 and a small ε₂.", "From 0.48 eV to 2.24 eV, ε₁ is negative for one polarisation and positive for another, and that is the widest of several such stretches. But to count as hyperbolic it has to be larger in size than ε₂ in both, and no such range is 0.05 eV wide. Within that stretch it comes nearest at 0.92 eV, where ε is −20 + 32i along a, 16 + 31i along b and −20 + 48i along c."]}, "run_times": {"this_property": ["r²SCAN single point with independent-particle optics (5 atoms, 768 k-points, 384-point k-mesh for the optics, 84 bands, k·p interpolation between the k-points): 64 s on 4 vCPUs (Intel Xeon)."]}}